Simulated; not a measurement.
{"formula": "TlAsS2", "space_group": "P2_1/c", "property": "relaxed structure and ground state", "method": {"name": "LAK", "program": "VASP 6.6.1", "in_general": "The crystal is relaxed with density functional theory in VASP, a plane-wave PAW code, using LAK, a meta-GGA functional, with spin. DFT starts from a learned potential's guess (PET-MAD or PET-OMat) where that lies near the starting structure, and from the starting structure too where the guess goes far. A few collinear magnetic orders are tried wherever a moment survives, and the relaxation keeps the starting symmetry unless such an order lowers it. All this is at 0 K, for perfectly ordered crystals, without zero-point energy, spin–orbit coupling, a Hubbard U or long-range dispersion forces. VASP gives the energies, forces and stresses, and our own optimiser moves the atoms and the cell, with the stress corrected for the finite cutoff.", "caveats": ["Spin–orbit coupling, which is left out, may narrow this gap. In our tests on 202 insulators with thallium, pooled over methods from PBE and r²SCAN to hybrids and G₀W₀, it took 0.15 eV off the gap in the median, and up to 1.0."]}, "values": {"volume_Å3_per_atom": 29.32, "density_g_per_cm3": 4.86, "formation_energy_eV_per_atom": -0.4, "band_gap_eV": 2.21, "least_direct_gap_eV": 2.22, "magnetic_order": "none"}, "structure": {"cell": {"a": 6.379, "b": 11.731, "c": 12.976, "beta": 104.91}, "sites": [["Tl", "4e", 0.1557, 0.1827, 0.0518], ["Tl", "4e", 0.2589, 0.556, 0.8909], ["As", "4e", 0.2301, 0.6613, 0.2032], ["As", "4e", 0.4729, 0.0931, 0.8598], ["S", "4e", 0.1933, 0.557, 0.6491], ["S", "4e", 0.2779, 0.0346, 0.6885], ["S", "4e", 0.2827, 0.6862, 0.3747], ["S", "4e", 0.4352, 0.2137, 0.3254]], "relaxed_in": "LAK", "starting_structure": "a measured one from the Crystallography Open Database", "before_relaxation": {"space_group": "P2_1/c", "cell": {"a": 6.114, "b": 11.313, "c": 12.296, "beta": 104.21}, "sites": [["Tl", "4e", 0.1628, 0.1879, 0.0523], ["Tl", "4e", 0.2644, 0.5557, 0.8989], ["As", "4e", 0.227, 0.6649, 0.1948], ["As", "4e", 0.466, 0.0863, 0.8647], ["S", "4e", 0.188, 0.557, 0.651], ["S", "4e", 0.271, 0.039, 0.683], ["S", "4e", 0.285, 0.689, 0.378], ["S", "4e", 0.425, 0.212, 0.333]]}}, "measured": ["Measured at an unlisted temperature: a = 6.114 Å, b = 11.313 Å, c = 12.296 Å and β = 104.21° (Balić-Žunić et al., Neues Jahrbuch für Mineralogie, Abhandlungen 168, 213, 1995; COD 9011731). The relaxed volume is 13.8% larger. In the measured cell, the relaxed fractional coordinates put every atom within 0.13 Å of its measured place. One Tl atom's nearest Tl in the measured crystal lies at 3.54 Å, and in the relaxed one those two lie 3.84 Å apart. Either the calculation or the measurement may be at fault, since published coordinates are often much less sure than the cell."], "notes_on_the_results": {"notes": ["Relaxed TlAsS₂: space group P2_1/c, 32 atoms in the primitive cell, 29.32 Å³ per atom, 4.86 g/cm³", "Neighbours: Tl1 has 5 S at 3.07 to 3.56 Å [1 more S at 3.75 Å]. Tl2 has 5 S at 3.04 to 3.53 Å [1 more S at 3.98 Å]. As1 and As2 have 3 S at 2.18 to 2.35 Å [AsS₃ trigonal pyramid]. S1 and S3 have 1 As at 2.18 to 2.20 Å and 3 Tl at 3.04 to 3.46 Å. S2 and S4 have 2 As at 2.31 to 2.35 Å (104 to 105° apart) and 2 Tl at 3.32 to 3.56 Å. The shortest Tl–As distance is 3.74 Å and Tl–Tl 3.84 Å.", "DFT ends in this structure both from the starting structure and from a learned potential's guess.", "Formation energy: −0.400 eV per atom, from hcp Tl (space group P6_3/mmc), grey As (space group R-3m) and orthorhombic S₈ (space group Fddd).", "Magnetism: no moments survive from a start with parallel spins.", "Band gap (LAK): 2.21 eV, indirect, from a point near k = (0.45, 0, −0.68) to Γ. The least direct gap is 2.22 eV, at the zone-boundary point k = (0.5, 0, 0). Spin–orbit coupling, which is left out, may narrow this gap. In our tests on 202 insulators with thallium, pooled over methods from PBE and r²SCAN to hybrids and G₀W₀, it took 0.15 eV off the gap in the median, and up to 1.0. Here k is in the reciprocal axes of the conventional cell."]}, "run_times": {"this_calculation": ["The learned potential PET-MAD, first guess at the structure, which DFT may not use (32 atoms): 12 s on 4 vCPUs (Intel Xeon).", "VASP, LAK single point, 2 runs (32 atoms, 6 k-points, spin-polarised, light settings): 8.5 to 8.6 min each on 16 vCPUs (AMD EPYC).", "The learned potential PET-OMat, finite-difference Hessian to precondition DFT's relaxation, 3 runs (32 atoms): 12 to 17 s each on 4 vCPUs (Intel Xeon), summing to 45 s.", "VASP, LAK relaxation, 2 runs (32 atoms, 6 k-points): 32 min (8 steps) and 40 min (10 steps) on 16 vCPUs (AMD EPYC).", "VASP, LAK relaxation (32 atoms, 24 k-points, 3 steps): 20 min on 32 vCPUs (AMD EPYC).", "VASP, LAK single point with band energies (32 atoms, 12 k-points, bands at 96 k-points): 55 min on 16 vCPUs (AMD EPYC).", "Together these used 49 vCPU-hours."]}}